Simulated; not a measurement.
{"formula": "Ni2SnTe2", "space_group": "P6_3/mmc", "property": "plasma frequency and Fermi velocity", "method": {"name": "r²SCAN+rVV10", "program": "The DFT code and BoltzTraP2 26.3.1", "known_error": "In our tests on 28 metals, its plasma frequencies missed the measured ones by 13% in the median and were mostly too high, most of all in the magnets Fe and FeSn, at 1.7 and 2.6 times the measured."}, "notes": ["BoltzTraP2 interpolated the bands from 9600 irreducible k-points. The sums over the Fermi surface are at 300 K, without spin–orbit coupling. The plasma frequency is Drude's, unscreened. All electrons are taken to have one mean free path λ, which isn't calculated. Correlations that make electrons heavier are left out."], "values": {"plasma_frequency_eV": 4.45, "rms_fermi_velocity_1e5_m_per_s": 5.11, "resistivity_times_mean_free_path_1e-16_ohm_m2": 13.8, "lowest_plasma_frequency_eV": 2.67, "highest_plasma_frequency_eV": 5.11, "resistivity_times_mean_free_path_along_best_axis_1e-16_ohm_m2": 10.7, "resistivity_times_mean_free_path_along_worst_axis_1e-16_ohm_m2": 32.4}, "structure": {"cell": {"a": 3.866, "c": 15.957}, "sites": [["Ni", "4e", 0, 0, 0.1665], ["Sn", "2c", "1/3", "2/3", 0.25], ["Te", "4f", "1/3", "2/3", 0.5909]], "relaxed_in": "r²SCAN+rVV10", "starting_structure": "a calculated one, made by putting other elements into a structure from the Materials Project or the Crystallography Open Database and relaxing it with the learned potential PET-OMat"}, "ground_state": {"method": "r²SCAN+rVV10", "program": "dft", "energy_above_hull_meV_per_atom": 0, "magnetic_order": "none"}, "notes_on_the_results": {"notes": ["The plasma frequency is 5.11 eV in the ab plane and 2.67 along c, with a root mean square of 4.45. On their own k-mesh, these sums have 0.60 states per eV and atom at the Fermi level.", "The resistivity times λ is 10.7 × 10⁻¹⁶ Ω m² in the ab plane and 32.4 along c, with a harmonic mean of 13.8."]}, "run_times": {"this_property": ["r²SCAN+rVV10 single point with band energies (10 atoms, 300 k-points, bands at 38 k-points): 15 s on 4 vCPUs (AMD EPYC).", "r²SCAN+rVV10 single point with band energies, 22 runs (10 atoms, 300 k-points): from 15 s (bands at 244 k-points) to 43 s (bands at 1,224 k-points) on 16 vCPUs, summing to 9.5 min.", "BoltzTraP2, band interpolation and Boltzmann transport, 5 runs (10 atoms, 10 bands): from 4 s (38 irreducible k-points) to 21 s (1,456 irreducible k-points) on 4 vCPUs (AMD EPYC), summing to 42 s.", "BoltzTraP2, band interpolation and Boltzmann transport, 2 runs (10 atoms, 10 bands): 92 s (3,672 irreducible k-points) and 12 min (9,600 irreducible k-points) on 32 vCPUs (AMD EPYC).", "Together these used 9.7 vCPU-hours."]}}